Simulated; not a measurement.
{"formula": "Li4RhH5", "space_group": "I4/mmm", "property": "electric field gradients and quadrupole couplings", "method": {"name": "r²SCAN", "program": "dft", "known_error": "In our tests on 74 crystals, 83 quadrupole couplings of various elements lay typically 10% from the measured ones, and within 25% four times in five, though small ones can be far off."}, "notes": ["The gradients are for atoms at rest. Vzz is the tensor's principal value of largest size. A coupling is the size of eQVzz/h, for the isotope's tabulated quadrupole moment Q (Stone, IAEA, INDC(NDS)-0833, 2021). A site's number counts its element's sites in the structure's order.", "Our tests had no ²H.", "The remaining notes are on the crystal's structure and ground state.", "Another structure of this formula, one from Alexandria in space group I4/m, lies 56 meV per atom below the crystal.", "A real form can lie above another if it is made at high pressure or temperature. DFT can also misrank two forms, as r²SCAN puts rutile above anatase, and hcp Co above bcc."], "caution": "Some of these results are doubtful; see the notes after them.", "values": {"sites": {"Li": {"Vzz_1e21_V_per_m2": 0.18, "asymmetry": 0.06, "Vzz_axis": "at right angles to c", "isotope": "7Li", "quadrupole_coupling_size_MHz": 0.17, "highest_NQR_line_MHz": 0.085}, "Rh": {"Vzz_1e21_V_per_m2": -2.77, "asymmetry": 0.0}, "H1": {"Vzz_1e21_V_per_m2": -0.12, "asymmetry": 0.0, "isotope": "2H", "quadrupole_coupling_size_MHz": 0.008, "highest_NQR_line_MHz": 0.006}, "H2": {"Vzz_1e21_V_per_m2": 0.59, "asymmetry": 0.43, "isotope": "2H", "quadrupole_coupling_size_MHz": 0.041, "highest_NQR_line_MHz": 0.035}}}, "structure": {"cell": {"a": 6.497, "c": 3.911}, "sites": [["Li", "8i", 0.2894, 0, 0], ["Rh", "2b", 0, 0, 0.5], ["H", "2a", 0, 0, 0], ["H", "8j", 0.2311, 0.5, 0]], "relaxed_in": "r²SCAN", "starting_structure": "a calculated one from the Materials Project"}, "ground_state": {"method": "r²SCAN", "program": "dft", "energy_above_hull_meV_per_atom": 79, "magnetic_order": "none"}, "notes_on_the_results": {"notes": ["Among the atoms of Li, Vzz lies along 2 different directions.", "At Rh, H1 and H2, a coarser mesh of k-points may change the gradient by up to a quarter, or by 0.04 × 10²¹ V/m² where it is small.", "The remaining notes are on the crystal's structure and ground state.", "The crystal's relaxation began in space group Cmcm with 20 atoms in the primitive cell, and ended within 0.03 Å of the higher symmetry of space group I4/mmm."]}, "run_times": {"this_property": ["r²SCAN single point with electric field gradients, 2 runs (10 atoms): 4 s (2,592 k-points) and 7 s (5,324 k-points) on 16 vCPUs (AMD EPYC)."]}}